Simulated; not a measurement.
{"formula": "Ga3AlAs4", "space_group": "P-43m", "property": "point defect", "of": {"defect": "Mn on Ga's site"}, "method": {"name": "r²SCAN supercell at one k-point, searched from several starting structures in PBEsol, corrected for its size, and set against HSE06's band edges", "program": "VASP 6.6.1, with our DFT code for the band edges and the permittivity, and pydefect 0.10.1 for the correction", "known_error": "Twenty-nine levels of Ti to Cu, nearly all in tetrahedral semiconductors, were 0.2 eV from measured ones on average, but both in gaps of over 3.5 eV were 0.8 too high; formation energies were 0.5 eV off for Schottky and Frenkel pairs, nearly all in halides, and a like calculation of neutral oxygen vacancies was 0.8 eV off."}, "notes": ["Where Mn has a partly filled d or f shell, its levels are less sure, since r²SCAN misplaces such a shell.", "The remaining notes are on the crystal's structure and ground state.", "The gap in r²SCAN is typically 20 to 30% too narrow, by our tests."], "caution": "Some of these results are doubtful; see the notes after them.", "structure": {"cell": {"a": 5.671}, "sites": [["Ga", "3c", 0, 0.5, 0.5], ["Al", "1a", 0, 0, 0], ["As", "4e", 0.2498, 0.2498, 0.2498]], "relaxed_in": "r²SCAN", "starting_structure": "an ordered model of a disordered alloy, made by putting other elements into a structure from the Materials Project or the Crystallography Open Database and relaxing it with the learned potential PET-OMat"}, "values": {"host_band_gap_eV": 1.66, "stable_charges": [0, -1], "transition_levels": [{"charges": "0/-1", "above_valence_band_eV": 0.2, "below_conduction_band_eV": 1.46}], "formation_energy_with_fermi_level_at_valence_band_top_eV": {"+2": 2.06, "+1": 1.54, "0": 1.22, "-1": 1.42, "-2": 3.96}, "formation_energy_with_fermi_level_in_mid_gap_eV": 0.59, "growth_for_these_energies": {"favours_the_defect": "most", "chemical_potentials_from_elements_at_0_K_eV": {"Mn": -0.37, "Ga": -0.38}, "in_equilibrium_with": ["solid AlAs from the Materials Project", "solid MnAs from the Materials Project"]}, "unpaired_electrons": {"0": 4, "-1": 5}}, "ground_state": {"method": "r²SCAN", "program": "our DFT code", "energy_above_hull_meV_per_atom": 3, "magnetic_order": "none"}, "notes_on_the_results": {"notes": ["Charges from +4 to −4 were calculated, in a supercell of 48 atoms whose images lie 9.8 Å apart. There, at one mean-value k-point, away from Γ, VASP relaxed 43 defect structures with PBEsol, and then, with r²SCAN, the best at each charge that the defect held. A relaxation stops, often at its first step in the second functional, once it is predicted to gain under 4 meV more in the first or 8 meV in the second, and that gain is counted. One that runs out of steps may have up to 50 meV left. The size correction (after Kumagai and Oba) uses a static permittivity of 12.6.", "Aligned by the mean electrostatic potential, HSE06's valence-band top lies 0.18 eV below r²SCAN's, and its conduction-band bottom 0.20 eV above r²SCAN's, whose gap is 1.28 eV with the supercell's settings. Unless it is said below, a deep level stays put while those edges move, so its depth changes by that edge's shift.", "With r²SCAN, VASP also ran the states that are stable or nearly so in a larger supercell, of 96 atoms whose images lie 13.9 Å apart, but at a charge of 0, a carrier that was held in the first cell didn't stay localised there. So they all keep the first cell's energies, of which that state's is less sure than usual.", "No positive state was found to be stable in the gap (though the crossing (+1/0) lies only 0.32 eV inside the valence band).", "At a charge of 0, with four unpaired electrons and 91% of the atoms' spin on one Mn, it has 4 As at 2.47 Å, where Ga had 4 As at 2.46 Å. At a charge of −1, with five unpaired electrons and 95% of the atoms' spin on one Mn, it has 4 As at 2.50 Å, where Ga had 4 As at 2.46 Å.", "These energies put the crystal 3 meV per atom above its competing phases of other formulas, which is within the functional's error, so it is taken as level with them, which narrows the chemical potentials' range or fixes them.", "The following capture's numbers are only for information, and aren't settled, since a carrier didn't stay localised in the larger supercell. At a charge of 0 the defect can capture an electron from the conduction-band bottom, which frees 1.46 eV. The atoms then move, by 2.8 amu^½ Å in mass-weighted distance, and give 0.19 eV to phonons, so the emission peaks at 1.28 eV. Of that relaxation, 0.03 eV is the correction for the cell's size, mostly for the ions' polarisation beyond it. The motion and its forces are only those within the cell. By the forces that set off that motion, the phonons' mean energy is 25 meV, and so the Huang–Rhys factor is 7.5. That makes the band 0.16 eV wide at half its height in the cold, and 0.24 eV at 300 K. The two states' parabolas cross 2.2 eV up, which is the classical barrier to capture without light. Any error in HSE06's gap passes into these energies.", "With the Fermi level at the valence-band top, the formation energy is 5.21 eV at a charge of +4 and 6.76 eV at −3. By these runs those charges are never stable, and in a larger cell the defect may not keep them.", "Elemental Mn is taken as antiferromagnetic, body-centred cubic δ-Mn. That came out below α-Mn, the real form at room temperature, in the collinear magnetic orders that we calculated. With the Fermi level less than 0.24 eV below the conduction-band bottom its energy is below zero, so it would form until it had pushed the Fermi level back.", "At a charge of +2, +1 and −2, where it isn't stable, the last carriers may be the band's own, which only so small a cell holds near the defect. Only the nearest neighbours are listed, so longer bonds may be left out."]}, "run_times": {"this_property": ["Our DFT code, r²SCAN single point (8 atoms, 54 k-points): 5 s on 4 vCPUs (AMD EPYC).", "Our DFT code, HSE06 single point with band energies (8 atoms, 5×5×5 k-mesh, bands at 1 k-point): 34 s on 16 vCPUs (AMD EPYC).", "Our DFT code, r²SCAN single point with band energies (8 atoms, 5×5×5 k-mesh, bands at 4 k-points): 5 s on 4 vCPUs (AMD EPYC).", "Our DFT code, r²SCAN DFPT Γ-point phonons, permittivity and Born charges with their ground state (8 atoms, 128 k-points, 432-point k-mesh for the density and further k-points of its own for the field's response): 35 s on 16 vCPUs (AMD EPYC).", "pydefect, finite-size charge corrections, 47 runs: 2 to 3 s each on 4 vCPUs, summing to 1.7 min.", "Its runs, timed or not, include those on the perfect crystal, and any on an element, but not those behind its hull of competing phases."]}}